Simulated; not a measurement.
{"formula": "RbK2IrO2", "space_group": "Pnnm", "property": "band gap", "method": {"name": "HSE06, without phonons or spin–orbit coupling", "program": "dft", "known_error": "In our one test on a magnet of a 4d or 5d metal HSE06's gap was about 2 eV wider than the measured one, and in 44 magnetic insulators of 3d metals it missed by 0.7 eV on average."}, "notes": ["Whether the gap is direct is judged in the zone of the magnetic cell, which is twice as large as the crystal's primitive cell and folds its bands.", "Excitations within a partly filled d shell can absorb light far below this gap.", "Spin–orbit coupling, which is left out, may change this gap.", "The remaining notes are on the crystal's structure and ground state.", "The magnetic orders were compared without spin–orbit coupling, which is strong on Ir, and can change which is lowest.", "r²SCAN can choose the wrong magnetic order, or give one to a crystal that really has none."], "structure": {"cell": {"a": 5.837, "b": 10.552, "c": 4.566}, "sites": [["Rb", "2a", 0, 0, 0], ["K", "4g", 0.4133, 0.2297, 0], ["Ir", "2c", 0, 0.5, 0], ["O", "4g", 0.2326, 0.6243, 0]], "relaxed_in": "r²SCAN", "starting_structure": "a calculated one from the Alexandria database"}, "values": {"band_gap_eV": 2.75, "gap_type": "direct", "least_direct_gap_eV": 2.75, "band_gap_with_spin_orbit_eV": null}, "ground_state": {"method": "r²SCAN", "program": "dft", "energy_above_hull_meV_per_atom": 49, "band_gap_eV": 1.77, "band_gap_with_spin_orbit_eV": 1.64, "magnetic_order": "antiferromagnetic"}, "notes_on_the_results": {"notes": ["HSE06 with spin–orbit coupling isn't set up here for magnets. The change that the coupling makes in r²SCAN would leave a gap of 2.63 eV, but what it does to this partly filled shell there needn't hold in HSE06."]}, "run_times": {"this_property": ["HSE06 single point with band energies (24 atoms, 18 k-points, bands at 9 k-points, spin-polarised): 76 s on 32 vCPUs (Intel Xeon)."]}}